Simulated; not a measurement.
{"formula": "Co3Cr3Te2O16", "space_group": "Cm", "property": "relaxed structure and formation energy", "method": {"name": "r²SCAN+U (U = 2.3 eV on Co and 1 eV on Cr)", "program": "dft", "known_error": "On oxides and halides with a U in our tests, it missed measured formation enthalpies by 0.03 eV per atom and volumes by 1% on average. Its competing phases and elements may have used any of our builds. Put on one zero, their energies agreed within 0.13 meV per atom in nine of ten, but about one magnetic run in fifty ended in another state."}, "notes": ["A learned potential took the relaxation's first steps, and DFT finished it. No distortion of lower symmetry was looked for, except any that an order of spins or orbitals brings, so the crystal may be unstable against one.", "The values with spin–orbit coupling rest on a further run, with no atom moved and the spins started along c. All the others leave it out.", "The hull is built from a list of measured and predicted phases of these elements, in the same method. Most of those were relaxed by a learned potential and then loosely by DFT, which in a few left the potential's cell as it was.", "The energies of the metals with a U, and of O₂, F₂ and Cl₂, each have a shift that is fitted to measured formation enthalpies.", "A label such as Co1 counts that element's sites, in the structure's order.", "The formation energy is relative to Co's fitted energy, Cr's fitted energy, trigonal Te and O₂'s fitted energy.", "r²SCAN+U can choose the wrong magnetic order, or give one to a crystal that really has none."], "caution": "Some of these results are doubtful; see the notes after them.", "structure": {"cell": {"a": 9.903, "b": 5.76, "c": 9.03, "beta": 91.71}, "sites": [["Co", "2a", 0, 0, 0], ["Co", "4b", 0.0846, 0.2559, 0.4998], ["Cr", "2a", 0.3402, 0, 0.4863], ["Cr", "4b", 0.2555, 0.2564, 0.9922], ["Te", "2a", 0.5097, 0, 0.2203], ["Te", "2a", 0.8424, 0, 0.7173], ["O", "2a", 0.0078, 0, 0.6137], ["O", "2a", 0.1687, 0, 0.9105], ["O", "2a", 0.1693, 0, 0.4108], ["O", "2a", 0.343, 0, 0.1119], ["O", "2a", 0.5021, 0, 0.5997], ["O", "2a", 0.6528, 0, 0.3767], ["O", "2a", 0.6908, 0, 0.8592], ["O", "2a", 0.8383, 0, 0.1021], ["O", "4b", 0.0894, 0.2511, 0.1151], ["O", "4b", 0.2574, 0.2509, 0.6119], ["O", "4b", 0.4155, 0.2813, 0.8698], ["O", "4b", 0.4312, 0.2213, 0.3658]], "relaxed_in": "r²SCAN+U (U = 2.3 eV on Co and 1 eV on Cr)", "before_relaxation": {"source": "a calculated one from the Materials Project", "space_group": "Cm", "cell": {"a": 10.057, "b": 5.838, "c": 9.118, "beta": 91.56}, "sites": [["Co", "2a", 0, 0, 0], ["Co", "4b", 0.0859, 0.2569, 0.4996], ["Cr", "2a", 0.3415, 0, 0.4934], ["Cr", "4b", 0.256, 0.2563, 0.9952], ["Te", "2a", 0.5091, 0, 0.2226], ["Te", "2a", 0.8429, 0, 0.7184], ["O", "2a", 0.0105, 0, 0.6154], ["O", "2a", 0.1658, 0, 0.9142], ["O", "2a", 0.1671, 0, 0.4151], ["O", "2a", 0.342, 0, 0.1163], ["O", "2a", 0.509, 0, 0.6003], ["O", "2a", 0.6547, 0, 0.3809], ["O", "2a", 0.6921, 0, 0.8609], ["O", "2a", 0.8421, 0, 0.104], ["O", "4b", 0.0897, 0.2502, 0.1176], ["O", "4b", 0.257, 0.2488, 0.6156], ["O", "4b", 0.4177, 0.2816, 0.8714], ["O", "4b", 0.4352, 0.2241, 0.3693]]}}, "values": {"formation_energy_eV_per_atom": -1.444, "energy_above_hull_meV_per_atom": 113, "band_gap_eV": 0.46, "gap_is_direct": false, "least_direct_gap_eV": 0.73, "density_g_per_cm3": 5.44, "volume_Å3_per_atom": 10.73, "magnetic_order": "ferromagnetic", "net_moment_μB_per_formula_unit": 7.0, "formation_energy_with_spin_orbit_eV_per_atom": -1.439, "band_gap_with_spin_orbit_eV": 0.45, "dimensions_of_bonding": 3, "is_polar": true, "nearest_neighbours_Å": {"Cr–O": 1.81, "Co–O": 1.87, "Te–O": 1.89}, "neighbours": {"Co1 and Co2": "6 O at 1.87 to 1.98 Å [CoO₆ octahedron, angles 79 to 99°]", "Cr1 and Cr2": "6 O at 1.81 to 2.03 Å [CrO₆ octahedron, uneven bonds, angles 79 to 104°]", "Te1 and Te2": "6 O at 1.89 to 2.00 Å [TeO₆ octahedron, angles 79 to 98°]", "O1 and O6": "1 Te at 1.91 to 1.97 Å and 2 Co at 1.93 to 1.96 Å", "O2 and O8": "2 Cr at 1.85 to 1.89 Å and 1 Co at 1.87 to 1.88 Å", "O3 and O5": "1 Cr at 1.81 to 1.88 Å and 2 Co at 1.87 to 1.89 Å", "O4 and O7": "1 Te at 1.89 to 2.00 Å and 2 Cr at 1.94 to 2.01 Å", "O9, O10, O11 and O12": "1 Te at 1.90 to 2.00 Å, 1 Co at 1.90 to 1.98 Å and 1 Cr at 1.92 to 2.03 Å"}, "shortest_distances_of_other_pairs_Å": {"Co–Cr": 2.8, "Cr–Cr": 2.81, "Co–Co": 2.81}, "lowest_mixture_of_other_formulas": [{"formula": "CoCrO4", "space_group": "Cmcm", "share_of_atoms": 0.417, "formation_energy_eV_per_atom": -1.587, "structure_is_from": "the Materials Project"}, {"formula": "CoTeO4", "space_group": "P2_1/c", "share_of_atoms": 0.333, "formation_energy_eV_per_atom": -1.258, "structure_is_from": "the Materials Project"}, {"formula": "Cr2TeO6", "space_group": "P4_2/mnm", "share_of_atoms": 0.25, "formation_energy_eV_per_atom": -1.906}], "energy_above_that_mixture_meV_per_atom": 113}, "notes_on_the_results": {"notes": ["Through its 6 O, Co1 shares edges with 4 Cr and 1 Te, and corners with 2 Te. Through its 6 O, Co2 shares edges with 2 Co, 2 Cr and 1 Te, and corners with 2 Te. Through its 6 O, Cr1 shares edges with 4 Co and 1 Te, and corners with 2 Te. Through its 6 O, Cr2 shares edges with 2 Co, 2 Cr and 1 Te, and corners with 2 Te. Through its 6 O, Te1 shares edges with 2 Co and 1 Cr, and corners with 2 Co and 4 Cr. Through its 6 O, Te2 shares edges with 1 Co and 2 Cr, and corners with 4 Co and 2 Cr.", "No other structure of this formula was found to lie lower.", "The magnetic order is undecided, since the lowest states are too close to rank with confidence.", "Occupations of the d shells' natural orbitals, out of 1 for each spin, with U = 2.3 eV on Co and 1 eV on Cr: Co1, majority 0.99 × 2, 0.97, 0.36, 0.35 and minority 0.99 × 3, 0.32, 0.30; Co2, majority 0.99 × 2, 0.97, 0.36, 0.31 and minority 0.99 × 3, 0.34, 0.29; Cr1, majority 0.97 × 2, 0.52, 0.40, 0.35 and minority 0.32, 0.28, 0.18, 0.12, 0.10; Cr2, majority 0.97 × 2, 0.76, 0.37, 0.33 and minority 0.29, 0.25, 0.13, 0.10, 0.09.", "The electrons with a U may settle in several states, and this is the lowest that a search found in this cell.", "The band gap is indirect, from a point near k = (1, 0.3, 0) to Γ. Both edges of the gap belong to the majority spin. The least direct gap within one spin lies at a point near k = (0.99, 0.3, −0.4). Here k is in the reciprocal axes of the conventional cell.", "In our tests on oxides of tetravalent or pentavalent Cr, so narrow a gap in r²SCAN with a U was typically a quarter of HSE06's. So it may be several times too narrow, though the only one that we could set against measurement was too wide."]}, "run_times": {"relaxation_and_ground_state": ["The learned potential PET-OMat, first guess at the structure, which DFT may not use (24 atoms): 12 s on 4 vCPUs (AMD EPYC).", "r²SCAN+U single point, 36 runs (spin-polarised): from 16 s (48 atoms, 12 k-points, light settings) to 7.1 min (96 atoms, 30 k-points, light settings) on 16 vCPUs (AMD EPYC), summing to 40 min.", "r²SCAN+U single point, 6 runs (24 atoms): from 27 s (75 k-points, light settings) to 1.9 min (36 k-points, spin-polarised) on 4 vCPUs (AMD EPYC), summing to 6.9 min.", "r²SCAN+U search for the lowest filling of the orbitals, 2 runs (24 atoms, spin-polarised, light settings): 14 min (16 k-points) and 31 min (15 k-points) on 4 vCPUs.", "r²SCAN+U search for the lowest filling of the orbitals, 2 runs (spin-polarised, light settings): 43 s (24 atoms, 16 k-points) and 5.4 min (48 atoms, 8 k-points) on 16 vCPUs.", "r²SCAN+U single point, 2 runs (24 atoms, 48 k-points, spin-polarised): 46 to 62 s each on 16 vCPUs (AMD EPYC).", "r²SCAN+U relaxation, 6 runs (spin-polarised): from 61 s (24 atoms, 75 k-points, 8 steps) to 14 min (48 atoms, 40 k-points, 10 steps) on 16 vCPUs (AMD EPYC), summing to 40 min.", "r²SCAN+U relaxation, 4 runs (spin-polarised): from 31 s (24 atoms, 75 k-points, 2 steps) to 28 min (48 atoms, 45 k-points, 9 steps) on 16 vCPUs (Intel Xeon), summing to 43 min.", "r²SCAN+U single point, 11 runs (spin-polarised): from 11 s (24 atoms, 24 k-points, light settings) to 9.6 min (48 atoms, 96 k-points) on 16 vCPUs (Intel Xeon), summing to 27 min.", "r²SCAN+U single point with band energies, 4 runs (24 atoms, spin-polarised): from 28 s (48 k-points, bands at 20 k-points) to 3.6 min (180 k-points, bands at 146 k-points) on 16 vCPUs (Intel Xeon), summing to 8.3 min.", "r²SCAN+U+SOC single point with band energies (24 atoms, 48 k-points, bands at 20 k-points): 14 min on 16 vCPUs (Intel Xeon).", "Together these used 51 vCPU-hours."]}}